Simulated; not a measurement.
{"formula": "Cs3TlU2Te6", "space_group": "C2/m", "property": "plasma frequency and Fermi velocity", "method": {"name": "r²SCAN+rVV10", "program": "The DFT code and BoltzTraP2 26.3.1", "known_error": "In our tests on 28 metals, its plasma frequencies missed the measured ones by 13% in the median and were mostly too high, most of all in the magnets Fe and FeSn, at 1.7 and 2.6 times the measured."}, "notes": ["BoltzTraP2 interpolated the bands from 889 irreducible k-points. The sums over the Fermi surface are at 300 K, without spin–orbit coupling. The plasma frequency is Drude's, unscreened. All electrons are taken to have one mean free path λ, which isn't calculated. Correlations that make electrons heavier are left out.", "In reality an actinide's 5f bands are much changed by spin–orbit coupling and by correlation, which are left out, so these figures are only a rough guide wherever those bands reach the Fermi level.", "These are the figures of the magnetic order that is given, and can change much with that order.", "The remaining notes are on the crystal's structure and ground state.", "A partly filled 5f shell has several states in r²SCAN, and a calculation can end in one that is up to 0.1 eV per atom above the lowest, with another gap and another ranking of the magnetic orders. In our tests, r²SCAN's volumes for metals with moments on uranium ran from 4% too small to 7% too large.", "DFT can miss strong correlation in the 5f bands of uranium, so the real states at the Fermi level may be quite different.", "The ground state's two gaps alone don't show whether spin–orbit coupling has inverted the bands.", "r²SCAN+rVV10 can give a metal moments that are too large, or that the real one lacks, and can choose the wrong order."], "caution": "Some of these results are doubtful; see the notes after them.", "structure": {"cell": {"a": 8.103, "b": 13.928, "c": 9.158, "beta": 106.73}, "sites": [["Cs", "2a", 0, 0, 0], ["Cs", "4g", 0, 0.3488, 0], ["Tl", "2d", 0, 0.5, 0.5], ["U", "4h", 0, 0.1683, 0.5], ["Te", "4i", 0.1998, 0, 0.6886], ["Te", "8j", 0.2488, 0.3175, 0.6976]], "relaxed_in": "r²SCAN+rVV10", "starting_structure": "a calculated one from the Alexandria database"}, "values": {"plasma_frequency_eV": 0.4, "rms_fermi_velocity_1e5_m_per_s": 1.33, "resistivity_times_mean_free_path_1e-16_ohm_m2": 447, "lowest_plasma_frequency_eV": 0.05, "highest_plasma_frequency_eV": 0.56, "resistivity_times_mean_free_path_along_best_axis_1e-16_ohm_m2": 236, "resistivity_times_mean_free_path_along_worst_axis_1e-16_ohm_m2": null, "spin_polarisation_of_current_percent": 100}, "ground_state": {"method": "r²SCAN+rVV10", "program": "dft", "energy_above_hull_meV_per_atom": 0, "magnetic_order": "ferromagnetic", "kind_of_order_is_decided_in_this_method": false}, "notes_on_the_results": {"notes": ["The plasma frequency is 0.56 eV along a, 0.40 along b and 0.05 normal to the ab plane, with a root mean square of 0.40.", "The resistivity times λ is 236 × 10⁻¹⁶ Ω m² along a, 417 along b and 13000 normal to the ab plane, with a harmonic mean of 447. A product of over 999 isn't given as a value, since it is only rough, and the k-mesh's noise can make it far too low.", "The mean plasma frequency is 0.40 eV for the majority spin and 0.00 eV for the minority spin, which add in squares. In these sums the two spins have 0.14 and 0.00 states per eV and atom. With one relaxation time, the current's spin polarisation is 100%, in favour of the majority spin.", "A plasma frequency under 0.2 eV may be mostly the k-mesh's noise.", "In this method it has few carriers, whose number rests on a slight overlap of the bands, so these figures are only rough.", "The remaining notes are on the crystal's structure and ground state.", "The ground state's moments on uranium are the spins alone, without the orbital moments that spin–orbit coupling brings. The real moments on uranium, and their order, may be quite different, and in many such metals they vanish.", "The magnetic order is undecided, since the lowest states are too close to rank with confidence.", "The ground state's bands, in r²SCAN+rVV10, touch or overlap only slightly, and that functional can close a real gap."]}, "run_times": {"this_property": ["r²SCAN+rVV10 single point with band energies, 8 runs (12 atoms, 192 k-points, spin-polarised): from 3.8 min (bands at 129 k-points) to 14 min (bands at 445 k-points) on 16 vCPUs (Intel Xeon), summing to 57 min.", "BoltzTraP2, band interpolation and Boltzmann transport, 4 runs (12 atoms, 6 bands): from 2 s (55 irreducible k-points) to 4 s (889 irreducible k-points) on 4 vCPUs, summing to 11 s.", "Together these used 15 vCPU-hours."]}}